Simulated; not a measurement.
{"formula": "TiV2Pt9", "space_group": "P4/mmm", "property": "magnetocrystalline anisotropy and orbital moments", "method": {"name": "r²SCAN with spin–orbit coupling, in the projected form, by second variation, summed by tetrahedra", "program": "dft", "known_error": "On 20 ferromagnetic metals in our tests, given their measured structures and orders, it had the measured easy direction for 16 and the anisotropy constant within a factor of two for 10, but another order can reverse its sign. r²SCAN has no unique form for spins that can tilt. On 60 random magnets with small cells, in the DFT code but with smearing, older PAW data and coarser k-meshes, the spin–orbit part in its multicollinear form, which we trust less, differed from the projected form's by a median of 21%, and had the other sign for 6. In the projected form, second variation came within 10% of self-consistent runs for 56 of the 58 of those that had both."}, "notes": ["The anisotropy field is 2K/M, the magnetic hardness is √(K/μ₀M²), and the bound on the energy product is for a coercivity as large as that field.", "With so heavy an element, second variation can be a third off a self-consistent result.", "The anisotropy is for 0 K, and includes the dipolar energy. We haven't tested the orbital moments against measurements.", "An element's sites are numbered as they come in the structure.", "The remaining notes are on the crystal's structure and ground state.", "r²SCAN can give a metal moments that are too large, or that the real one lacks, and can choose the wrong order."], "structure": {"cell": {"a": 3.908, "c": 11.727}, "sites": [["Ti", "1a", 0, 0, 0], ["V", "2g", 0, 0, 0.3356], ["Pt", "1c", 0.5, 0.5, 0], ["Pt", "2e", 0, 0.5, 0.5], ["Pt", "2h", 0.5, 0.5, 0.3332], ["Pt", "4i", 0, 0.5, 0.1661]], "relaxed_in": "r²SCAN", "starting_structure": "a calculated one from the Alexandria database"}, "values": {"anisotropy_constant_MJ_per_m3": 0.53, "anisotropy_energy_meV_per_magnetic_atom": 0.29, "easy_axis": "c", "direction_is_clear_of_the_k_point_error": true, "anisotropy_field_T": 6.6, "magnetic_hardness_parameter": 4.05, "bound_on_the_energy_product_kJ_per_m3": 8, "spin_magnetisation_T": 0.2, "orbital_moments_μB": {"spins along c": {"Ti": -0.017, "V": 0.021, "Pt1": 0.003, "Pt2": 0.05, "Pt3": 0.036, "Pt4": 0.021}, "spins along a": {"Ti": -0.017, "V": 0.013, "Pt1": 0.007, "Pt2": 0.041, "Pt3": 0.045, "Pt4": 0.02}}}, "ground_state": {"method": "r²SCAN", "program": "dft", "energy_above_hull_meV_per_atom": 0, "magnetic_order": "ferromagnetic"}, "notes_on_the_results": {"notes": ["Spin–orbit coupling is added to the collinear state by second variation. In r²SCAN the spin moments within atomic spheres are Ti 0.04, V 1.73, Pt1 −0.05, Pt2 −0.10, Pt3 −0.07, Pt4 −0.06 μB.", "The easy axis is c. Spins at right angles to it, along a, cost 0.293 meV per magnetic atom more, so K = 0.53 MJ/m³, to within about 0.08 from the k-points and how they are summed.", "In meV per magnetic atom, the energy along a less that along c is made of +0.334 from spin–orbit coupling in second variation with smearing, −0.034 from removing the smearing and −0.006 from the dipolar fields between the atoms (without a sample's shape). Half the change in each element's spin–orbit energy is Ti +0.009, V −0.021, Pt +0.376. That splits what two elements cause together equally between them, and would add up to the first part if second order were exact.", "Orbital moments are means over a site's atoms, projected on orthogonalised (Löwdin) atomic orbitals, in second variation, and positive where parallel to the atom's spin.", "The dipolar part is summed over the spin density of the run without spin–orbit coupling. It leaves out each atom's field on itself, taking an atom to be all the points that lie nearest to it.", "In its projected form, r²SCAN sees the spin density only along the direction that is being tested, so a tilt of the spins away from that direction has no exchange field.", "The finest k-mesh has 5,400 points. The directions' energies are summed on it by tetrahedra, which have no smearing but converge more slowly with the k-mesh. The density, the spin and orbital moments and the elements' shares have a Gaussian smearing of 0.1 eV. The PAW data and the cutoff, of 627 eV, are the defaults of the DFT code."]}, "run_times": {"this_property": ["r²SCAN single point (12 atoms, 200 k-points, spin-polarised): 44 s on 4 vCPUs (Intel Xeon).", "NumPy and SciPy, dipolar sum over the spin density: 10 s on 4 vCPUs (Intel Xeon).", "r²SCAN single point with force-theorem magnetic anisotropy, continued from the converged state, 2 runs (12 atoms, 200 k-points, spin-polarised): 6.8 min (1,600-point k-mesh for the non-self-consistent bands) and 15 min (5,400-point k-mesh for the non-self-consistent bands) on 4 vCPUs (Intel Xeon).", "Together these used 90 vCPU-minutes."]}}